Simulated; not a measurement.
{"formula": "RbTl2Np3O12", "space_group": "R-3m", "property": "relaxed structure and formation energy", "method": {"name": "r²SCAN", "program": "dft", "known_error": "On compounds of Pa to Cm in our tests, with or without rVV10, it missed over 50 measured formation enthalpies by 0.07 to 0.08 eV per atom and 147 volumes by 2.2% on average."}, "notes": ["A learned potential took the relaxation's first steps, and DFT finished it. No distortion of lower symmetry was looked for, except any that an order of spins or orbitals brings, so the crystal may be unstable against one.", "The values with spin–orbit coupling rest on a further run, with no atom moved. All the others leave it out. With Pa to Cm we haven't tested the coupling's effect on the formation energy against measurement, and it can differ much between functionals and between programs.", "The hull is built from a list of measured and predicted phases of these elements, in the same method. Most of those were relaxed by a learned potential and then loosely by DFT, which in a few left the potential's cell as it was.", "In our tests the cohesive energies of Th to Cm missed by up to 1 eV per atom.", "Without spin–orbit coupling, which lowers free atoms of Tl, Pb, Bi and Po, the cohesive energy is too high.", "A label such as O1 counts that element's sites, in the structure's order.", "The formation energy is relative to bcc Rb, hcp Tl, α-Np and O₂ molecules.", "Our list of phases has no other structure of this formula, so none was compared.", "Neptunium has no stable isotope, so this crystal is radioactive.", "Its two gaps alone don't show whether spin–orbit coupling has inverted the bands.", "Where empty 5f levels set the gap, that in r²SCAN can be far narrower than a hybrid functional's, and we haven't tested it against measurement.", "With spin–orbit coupling a gap in r²SCAN is usually too narrow, unless the bands are inverted, so it needn't be nearer the real one than the gap without."], "values": {"formation_energy_eV_per_atom": -2.342, "energy_above_hull_meV_per_atom": 71, "cohesive_energy_eV_per_atom": 5.24, "band_gap_eV": 0.88, "gap_is_direct": false, "least_direct_gap_eV": 0.9, "density_g_per_cm3": 7.21, "volume_Å3_per_atom": 17.88, "magnetic_order": "none", "formation_energy_with_spin_orbit_eV_per_atom": -2.374, "band_gap_with_spin_orbit_eV": 0.56, "least_direct_gap_with_spin_orbit_eV": 0.57, "dimensions_of_bonding": 3, "is_polar": false, "nearest_neighbours_Å": {"Np–O": 1.82, "Tl–O": 2.79, "Rb–O": 3.0}, "neighbours": {"Rb": "12 O (6 at 3.00 and 6 at 3.07 Å) [distorted RbO₁₂ icosahedron]", "Tl": "6 O (3 at 2.79 and 3 at 3.26 Å) [3 more O at 3.72 Å]", "Np": "6 O (2 at 1.82 and 4 at 2.12 Å, the nearest two 180° apart) [NpO₆ octahedron, uneven bonds]", "O1": "2 Np at 2.12 Å (140° apart), 1 Rb at 3.07 Å and 1 Tl at 3.26 Å", "O2": "1 Np at 1.82 Å, 1 Tl at 2.79 Å and 1 Rb at 3.00 Å"}, "shortest_distances_of_other_pairs_Å": {"Rb–Np": 3.72, "Tl–Tl": 3.97, "Np–Np": 3.99}, "lowest_mixture_of_other_formulas": [{"formula": "NpO3", "space_group": "I4/mcm", "share_of_atoms": 0.333, "formation_energy_eV_per_atom": -2.971, "structure_is_by_analogy": true}, {"formula": "Rb2Np2O7", "space_group": "Imma", "share_of_atoms": 0.306, "formation_energy_eV_per_atom": -2.879, "structure_is_by_analogy": true}, {"formula": "Tl2O3", "space_group": "Ia-3", "share_of_atoms": 0.208, "formation_energy_eV_per_atom": -0.783, "structure_is_from": "the Materials Project"}, {"formula": "Tl2Np2O7", "space_group": "Imma", "share_of_atoms": 0.153, "formation_energy_eV_per_atom": -2.484, "structure_is_by_analogy": true}], "energy_above_that_mixture_meV_per_atom": 71}, "structure": {"cell": {"a": 7.974, "c": 17.535}, "sites": [["Rb", "3a", 0, 0, 0], ["Tl", "6c", 0, 0, 0.3867], ["Np", "9d", 0.5, 0, 0.5], ["O", "18h", 0.1268, 0.8732, 0.144], ["O", "18h", 0.1335, 0.8665, 0.7331]], "relaxed_in": "r²SCAN", "before_relaxation": {"source": "a calculated one from the Alexandria database", "space_group": "R-3m", "cell": {"a": 8.053, "c": 18.34}, "sites": [["Rb", "3a", 0, 0, 0], ["Tl", "6c", 0, 0, 0.3744], ["Np", "9d", 0.5, 0, 0.5], ["O", "18h", 0.1251, 0.8749, 0.1476], ["O", "18h", 0.1372, 0.8628, 0.7346]]}}, "notes_on_the_results": {"notes": ["Through its 6 O, Tl shares corners with 9 Np. Through its 6 O, Np shares corners with 6 Tl and 4 Np (Np–O–Np 140°). That count leaves out Rb.", "No moments survive from a start with parallel spins.", "The band gap is indirect, from Γ to the zone-boundary point k = (0, 0, 1.5). The least direct gap lies at Γ. Here k is in the reciprocal axes of the conventional cell."]}, "run_times": {"relaxation_and_ground_state": ["The learned potential PET-OMat, first guess at the structure, which DFT may not use (18 atoms): 8 s on 4 vCPUs (AMD EPYC).", "r²SCAN single point, 3 runs (18 atoms): from 30 s (50 k-points) to 78 s (6×6×6 k-mesh) on 4 vCPUs (Intel Xeon), summing to 2.6 min.", "r²SCAN single point (18 atoms, 3×3×3 k-mesh, spin-polarised): 31 s on 16 vCPUs (Intel Xeon).", "r²SCAN relaxation, 2 runs (18 atoms): 25 s (5×5×5 k-mesh, 2 steps) and 58 s (4×4×4 k-mesh, 12 steps) on 16 vCPUs (Intel Xeon).", "r²SCAN single point with band energies (18 atoms, 80 k-points, bands at 61 k-points): 22 s on 16 vCPUs (Intel Xeon).", "r²SCAN single point with band energies (18 atoms, 80 k-points, bands at 13 k-points): 40 s on 4 vCPUs (Intel Xeon).", "r²SCAN+SOC single point with band energies, 2 runs (18 atoms, 50 k-points): 84 s (bands at 10 k-points) and 4.1 min (with a search for the band edges over many further k-points) on 16 vCPUs (Intel Xeon).", "Together these used 2.3 vCPU-hours."]}}